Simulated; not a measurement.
{"series": "The size of Fe on a site of Zn in crystals with a gap, at the charge +1", "what_changes": "the host", "about": "These values are gathered from the members' own records, and the series may have further members that aren't given here. A pair of members is compared in the methods that have both. The methods disagree on it if two put it in opposite orders, each by more than any stated margin, and it's otherwise too close to tell if one is within that margin. Signs are counted likewise. A percentage is null where the mean size is within the margin. Agreement between methods doesn't show that they're right.", "quantities": [{"quantity": "the relaxation volume with the Fermi level tied to the conduction band's edge, in Å³", "methods_and_checks": ["Plane-wave PAW DFT, from supercells' stresses, with each method on its own lattice. Against measurements, and as a share of their mean size, HSE06 missed the volumes of 12 dopants in Si, Ge, GaAs and diamond by 20% on average, the pressure shifts of 16 levels in Si, Ge, GaAs and InP by 19%, and the traceless dipoles of 6 defects in Si and diamond by 26%, with every clear sign right. Most of those levels' shifts are largely the band's own. No other host was checked, and so no oxide or nitride."], "members": [{"member": "wurtzite ZnO", "HSE06": 4.5, "DD-r²SCAN": 4.6, "r²SCAN": 4.0, "HSEsol": 4.4}, {"member": "zinc-blende ZnSe", "HSE06": 15.2, "DD-r²SCAN": 15.2, "r²SCAN": 13.9}], "agreement": {"margin": 0.7, "all methods": {"on_each_member's_sign": {"agree": 2, "disagree": 0}, "on_each_pair's_order": {"agree": 1, "disagree": 0}}, "DD-r²SCAN against HSE06": {"on_each_member's_sign": {"agree": 2, "disagree": 0}, "on_each_pair's_order": {"agree": 1, "disagree": 0}, "mean_difference": 0.05, "mean_absolute_difference_as_percent_of_the_mean_size": 0.5, "mean_absolute_difference_in_changes_between_members_as_percent_of_their_mean_size": 0.9}, "r²SCAN against HSE06": {"on_each_member's_sign": {"agree": 2, "disagree": 0}, "on_each_pair's_order": {"agree": 1, "disagree": 0}, "mean_difference": -0.9, "mean_absolute_difference_as_percent_of_the_mean_size": 9.1, "mean_absolute_difference_in_changes_between_members_as_percent_of_their_mean_size": 7.5}}}]}